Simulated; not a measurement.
{"formula": "WSe4Cl", "space_group": "P-1", "property": "electric field gradients and quadrupole couplings", "method": {"name": "r²SCAN+rVV10", "program": "dft", "known_error": "In our tests on 74 crystals, 83 quadrupole couplings of various elements lay typically 10% from the measured ones, and within 25% four times in five, though small ones can be far off."}, "notes": ["The gradients are for atoms at rest. Vzz is the tensor's principal value of largest size. A coupling is the size of eQVzz/h, for the isotope's tabulated quadrupole moment Q (Stone, IAEA, INDC(NDS)-0833, 2021). A site's number counts its element's sites in the structure's order.", "Spin–orbit coupling is left out, which can move the gradients at and beside W. In our tests it moved some heavy elements' by next to nothing, and Bi's in Bi₂Se₃ by over half.", "We haven't compared a gradient at W with measurement, so the known error doesn't cover it.", "The remaining notes are on the crystal's structure and ground state.", "The gap in r²SCAN+rVV10 is typically 20 to 30% too narrow, by our tests."], "caution": "Some of these results are doubtful; see the notes after them.", "values": {"sites": {"W": {"Vzz_1e21_V_per_m2": -8.95, "asymmetry": 0.96}, "Se1": {"Vzz_1e21_V_per_m2": 50.5, "asymmetry": 0.01}, "Se2": {"Vzz_1e21_V_per_m2": 17.9, "asymmetry": 0.11}, "Se3": {"Vzz_1e21_V_per_m2": 34.9, "asymmetry": 0.25}, "Se4": {"Vzz_1e21_V_per_m2": 36.4, "asymmetry": 0.02}, "Cl": {"Vzz_1e21_V_per_m2": 15.3, "asymmetry": 0.3, "Vzz_axis": "towards a neighbouring Se", "isotope": "35Cl", "quadrupole_coupling_size_MHz": 30.2, "highest_NQR_line_MHz": 15.3}}}, "structure": {"cell": {"a": 6.364, "b": 7.264, "c": 8.048, "alpha": 111.8, "beta": 113.41, "gamma": 101.45}, "sites": [["W", "2i", 0.2218, 0.0009, 0.0009], ["Se", "2i", 0.0676, 0.8634, 0.1975], ["Se", "2i", 0.1743, 0.3418, 0.1951], ["Se", "2i", 0.2991, 0.8016, 0.6926], ["Se", "2i", 0.4072, 0.7051, -0.0498], ["Cl", "2i", 0.3213, 0.1749, 0.5742]], "relaxed_in": "r²SCAN+rVV10", "starting_structure": "a calculated one from the Open Quantum Materials Database"}, "ground_state": {"method": "r²SCAN+rVV10", "program": "dft", "energy_above_hull_meV_per_atom": 32, "magnetic_order": "none"}, "notes_on_the_results": {"notes": ["By Löwdin's projections, Cl's p orbital along the axis of Vzz holds 1.63 electrons, and the two across it 1.93 each on average. These counts move charge from anions to cations, so they compare only between sites with like neighbours, and to about 0.03 electron. In our tests such counts followed large changes of a gradient, but not always those of about 10%.", "Where the asymmetry is near 1, Vzz's sign and axis say little."]}, "run_times": {"this_property": ["r²SCAN+rVV10 single point with electric field gradients (12 atoms, 150 k-points): 15 s on 16 vCPUs (Intel Xeon).", "r²SCAN+rVV10 single point (12 atoms, 150 k-points): 24 s on 16 vCPUs (Intel Xeon).", "Together these used 10 vCPU-minutes."]}}